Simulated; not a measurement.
{"formula": "NiAuZn4", "space_group": "C2/m", "property": "plasma frequency and Fermi velocity", "method": {"name": "r²SCAN", "program": "The DFT code and BoltzTraP2 26.3.1", "known_error": "In our tests on 28 metals, its plasma frequencies missed the measured ones by 13% in the median and were mostly too high, most of all in the magnets Fe and FeSn, at 1.7 and 2.6 times the measured."}, "notes": ["BoltzTraP2 interpolated the bands from 1842 irreducible k-points. The sums over the Fermi surface are at 300 K, without spin–orbit coupling. The plasma frequency is Drude's, unscreened. All electrons are taken to have one mean free path λ, which isn't calculated. Correlations that make electrons heavier are left out."], "values": {"plasma_frequency_eV": 7.36, "rms_fermi_velocity_1e5_m_per_s": 9.4, "resistivity_times_mean_free_path_1e-16_ohm_m2": 8.83, "lowest_plasma_frequency_eV": 6.9, "highest_plasma_frequency_eV": 7.59, "resistivity_times_mean_free_path_along_best_axis_1e-16_ohm_m2": 8.25, "resistivity_times_mean_free_path_along_worst_axis_1e-16_ohm_m2": 9.55}, "structure": {"cell": {"a": 8.61, "b": 3.566, "c": 5.655, "beta": 108.66}, "sites": [["Ni", "2a", 0, 0, 0], ["Au", "2c", 0, 0, 0.5], ["Zn", "4i", 0.334, 0, 0.1508], ["Zn", "4i", 0.3387, 0, 0.6904]], "relaxed_in": "r²SCAN", "starting_structure": "a calculated one from the Alexandria database"}, "ground_state": {"method": "r²SCAN", "program": "dft", "energy_above_hull_meV_per_atom": 49, "magnetic_order": "none"}, "notes_on_the_results": {"notes": ["The plasma frequency is 7.59 eV along b, 7.58 at 25° from [101] and 6.90 along [10−1], with a root mean square of 7.36. On their own k-mesh, these sums have 0.32 states per eV and atom at the Fermi level.", "The resistivity times λ is 8.25 × 10⁻¹⁶ Ω m² at 3° from the normal to the ab plane, 8.80 along b and 9.55 at 3° from a, with a harmonic mean of 8.83."]}, "run_times": {"this_property": ["r²SCAN single point with band energies (6 atoms, 576 k-points, bands at 262 k-points): 19 s on 4 vCPUs (AMD EPYC).", "r²SCAN single point with band energies, 4 runs (6 atoms, 576 k-points): from 10 s (bands at 320 k-points) to 16 s (bands at 1,842 k-points) on 16 vCPUs (AMD EPYC), summing to 51 s.", "BoltzTraP2, band interpolation and Boltzmann transport, 3 runs (6 atoms, 4 bands): from 10 s (262 irreducible k-points) to 24 s (1,842 irreducible k-points) on 4 vCPUs (AMD EPYC), summing to 47 s.", "Together these used 18 vCPU-minutes."]}}